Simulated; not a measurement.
{"formula": "SrGeSe2", "space_group": "C2/c", "property": "phonon spectrum", "method": {"name": "harmonic phonons by finite displacements in r²SCAN+rVV10", "program": "The DFT code for the forces and phonopy 4.13 for the interpolation, with our own scripts for the force constants and sums", "known_error": "In our tests of r²SCAN on insulators without moments, the highest optical frequency at Γ, without any longitudinal shift, was typically 1.3% from the measured one (91 crystals) and the entropy at 298 K 1.2% (62), with nine in ten within about 6 and 4%, but one soft polar mode was 30% too low."}, "notes": ["The force constants are from frozen waves at 6 distinct wavevectors, on a superlattice that is at least 12 Å across.", "The LO–TO splitting is from Born charges and ε∞ found by perturbation theory with r²SCAN.", "The optical frequencies at Γ are without the shift of the longitudinal modes.", "The sums over the modes are given whether or not the crystal survives to each temperature, and leave out anharmonicity and thermal expansion.", "An instability between the calculated wavevectors could be missed, as could a weak one to a uniform strain.", "The Debye temperature is that of a Debye spectrum with the same mean frequency, and can lie far from the usual one, which rests on the sound waves.", "Wavevectors q are in the reciprocal axes of the conventional cell. After ≡ comes the shortest equivalent one.", "The remaining notes are on the crystal's structure and ground state.", "The gap in r²SCAN+rVV10 is typically 20 to 30% too narrow, by our tests."], "caution": "Some of these results are doubtful; see the notes after them.", "structure": {"cell": {"a": 8.542, "b": 8.801, "c": 7.221, "beta": 123.76}, "sites": [["Sr", "4e", 0, 0.1305, 0.25], ["Ge", "4e", 0, 0.5868, 0.25], ["Se", "8f", 0.2224, 0.3998, 0.2384]], "relaxed_in": "r²SCAN+rVV10", "starting_structure": "a calculated one from the Alexandria database"}, "values": {"has_imaginary_modes": false, "highest_frequency_cm-1": 220, "optical_frequencies_at_gamma_cm-1": [44, 45, 55, 62, 68, 80, 83, 88, 100, 120, 127, 128, 148, 160, 166, 170, 171, 172, 172, 185, 196], "highest_longitudinal_frequency_at_gamma_cm-1": 220, "frequencies_at_zone_boundary_cm-1": {"q = (1/2, 1/2, 1/2)": [28, 45, 51, 54, 59, 71, 79, 84, 89, 92, 109, 110, 128, 134, 144, 147, 151, 155, 168, 170, 178, 185, 200, 209], "q = (0, 0, 1/2)": [35, 35, 44, 44, 55, 55, 62, 62, 78, 78, 89, 89, 130, 130, 158, 158, 163, 163, 166, 166, 174, 174, 193, 193], "q = (1/2, 1/2, 0)": [36, 43, 45, 48, 68, 70, 76, 79, 87, 93, 100, 123, 125, 127, 144, 145, 147, 162, 170, 171, 177, 185, 194, 211], "q = (1, 0, 0) ≡ (0, 1, 0)": [37, 40, 43, 69, 72, 74, 83, 88, 118, 120, 120, 122, 128, 131, 132, 142, 143, 149, 159, 163, 194, 196, 198, 210], "q = (1, 0, 1/2)": [46, 46, 64, 64, 70, 70, 78, 78, 121, 121, 124, 124, 128, 128, 134, 134, 154, 154, 159, 159, 194, 194, 206, 206]}, "dispersion_cm-1": {"(ζ, 0, 0)": {"ζ = 0": [0, 0, 0, 45, 52, 55, 62, 68, 80, 83, 88, 100, 120, 128, 137, 148, 161, 166, 170, 171, 172, 185, 196, 216], "ζ = 1/4*": [24, 27, 40, 47, 54, 61, 66, 71, 80, 87, 95, 102, 113, 124, 145, 146, 162, 163, 169, 170, 175, 185, 197, 213], "ζ = 1/2*": [37, 40, 54, 63, 69, 70, 70, 79, 92, 96, 100, 109, 111, 125, 144, 146, 157, 162, 166, 168, 182, 187, 201, 208], "ζ = 3/4*": [37, 42, 53, 63, 74, 75, 79, 85, 107, 109, 119, 120, 121, 123, 140, 141, 151, 154, 162, 164, 191, 192, 202, 207], "ζ = 1": [37, 40, 43, 69, 72, 74, 83, 88, 118, 120, 120, 122, 128, 131, 132, 142, 143, 149, 159, 163, 194, 196, 198, 210]}, "(0, ζ, 0)": {"ζ = 0": [0, 0, 0, 44, 45, 55, 62, 68, 80, 88, 93, 100, 121, 127, 128, 148, 160, 166, 171, 172, 172, 174, 185, 220], "ζ = 1/4*": [13, 22, 31, 38, 51, 62, 63, 73, 85, 90, 97, 99, 122, 128, 129, 147, 159, 164, 170, 174, 174, 176, 187, 219], "ζ = 1/2*": [26, 36, 39, 54, 57, 68, 74, 88, 91, 99, 102, 108, 124, 129, 132, 145, 154, 158, 166, 172, 183, 186, 190, 215], "ζ = 3/4*": [34, 40, 41, 66, 67, 73, 81, 89, 107, 111, 113, 119, 127, 132, 136, 143, 143, 152, 161, 167, 193, 193, 195, 211], "ζ = 1": [37, 40, 43, 69, 72, 74, 83, 88, 118, 120, 120, 122, 128, 131, 132, 142, 143, 149, 159, 163, 194, 196, 198, 210]}, "(0, 0, ζ)": {"ζ = 0": [0, 0, 0, 45, 55, 57, 62, 68, 83, 88, 100, 105, 120, 128, 148, 160, 166, 170, 171, 171, 172, 185, 194, 196], "ζ = 1/8*": [8, 12, 32, 46, 54, 57, 61, 66, 83, 88, 102, 105, 115, 124, 148, 160, 166, 168, 169, 172, 173, 186, 192, 196], "ζ = 1/4*": [19, 23, 49, 49, 54, 58, 61, 63, 85, 87, 93, 98, 117, 122, 146, 160, 165, 167, 167, 173, 174, 185, 189, 196], "ζ = 3/8*": [28, 32, 46, 49, 53, 56, 58, 68, 82, 83, 88, 90, 119, 138, 143, 161, 164, 166, 166, 173, 173, 175, 191, 195], "ζ = 1/2": [35, 35, 44, 44, 55, 55, 62, 62, 78, 78, 89, 89, 130, 130, 158, 158, 163, 163, 166, 166, 174, 174, 193, 193]}}, "density_of_states": {"bin_width_cm-1": 20, "percent_of_modes": [0, 5, 13, 13, 10, 10, 9, 14, 13, 10, 5]}, "mean_frequency_cm-1": 118, "mean_frequency_by_element_cm-1": {"Sr": 115, "Ge": 114, "Se": 121}, "debye_temperature_of_the_mean_frequency_K": 226, "widest_gap_cm-1": 0, "zero_point_energy_meV_per_atom": 21.9, "vibrational_free_energy_meV_per_atom": {"50 K": 21, "100 K": 14, "200 K": -13, "298 K": -52, "600 K": -215, "1000 K": -491}, "vibrational_entropy_J_per_K_mol_atoms": {"50 K": 7.2, "100 K": 18.0, "200 K": 33.0, "298 K": 42.5, "600 K": 59.7, "1000 K": 72.3}, "isochoric_heat_capacity_J_per_K_mol_atoms": {"50 K": 11.5, "100 K": 19.3, "200 K": 23.3, "298 K": 24.2, "600 K": 24.7, "1000 K": 24.9}, "isochoric_specific_heat_at_298_K_J_per_g_K": 0.304, "mean_on_site_force_constant_N_per_m": {"Sr": 78, "Ge": 74, "Se": 80}, "rms_displacement_along_one_axis_at_298_K_Å": null, "rms_displacement_along_one_axis_at_0_K_Å": null, "rms_displacement_by_axis_at_298_K_Å": null}, "ground_state": {"method": "r²SCAN+rVV10", "program": "dft", "energy_above_hull_meV_per_atom": 87, "magnetic_order": "none"}, "notes_on_the_results": {"notes": ["No mode is imaginary at the wavevectors that were calculated. Between them the interpolation dips to 7i cm⁻¹ in a few modes, which is probably its own error. Calculated directly at q = (1/4, 0, −1/8), where it gave 5i, the lowest mode is 19 cm⁻¹.", "The zone's boundary is listed only where a wave doubles the cell. The softest mode there has 45% of its kinetic energy on Se, 36% on Sr and 19% on Ge.", "The spectrum has no gap wider than 6 cm⁻¹.", "The displacements are unsettled and may be far off, and the sums at 50 to 200 K are less sure than the rest, since they rest on the longest waves, which the interpolation makes too soft.", "The dispersion's lines are in the reciprocal axes of the conventional cell, and run from Γ up to the wave that doubles the primitive cell. A point with * is interpolated, which is least sure for the lowest branches, and can make a real mode imaginary. At ζ = 0 the longitudinal modes have their shift for that direction. Here the interpolation may well make the lowest modes too soft.", "The remaining notes are on the crystal's structure and ground state.", "Another structure of this formula, one from OQMD in space group Pmc2_1, lies 45 meV per atom below the crystal."]}, "run_times": {"this_property": ["r²SCAN+rVV10 single point (8 atoms, 128 k-points): 18 s on 4 vCPUs (Intel Xeon).", "r²SCAN+rVV10 single point, 64 runs: from 6 s (8 atoms, 128 k-points) to 3.9 min (64 atoms, 21 k-points) on 16 vCPUs, summing to 39 min.", "r²SCAN DFPT permittivity and Born charges with their ground state (8 atoms, 75 k-points, 196-point k-mesh for the density and further k-points of its own for the field's response): 65 s on 16 vCPUs (Intel Xeon).", "phonopy, phonon spectrum and thermal properties from given force constants (8 atoms): 2 s on 4 vCPUs (Intel Xeon).", "phonopy, phonon density of states from given force constants (8 atoms): 2 s on 4 vCPUs (Intel Xeon).", "phonopy, phonon dispersion from given force constants (8 atoms): 1 s on 4 vCPUs (Intel Xeon).", "Together these used 11 vCPU-hours."]}}